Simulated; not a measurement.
{"formula": "Sb2S3", "space_group": "Pnma", "property": "a dopant's or impurity's charge states, levels and formation energy", "of": {"defect": "K on Sb's site", "site": ["Sb", "4c", 0.029, 0.25, 0.1735]}, "series": ["Guests on Sb's site in Sb2S3 (Pnma)", "K on Sb's site in different crystals"], "results": {"r²SCAN+rVV10": {"method": {"name": "r²SCAN+rVV10 supercell at one k-point, searched from several starting structures in PBEsol, corrected for its size, and set against HSE06's band edges, with the energies of the states that are stable or nearly so from a larger supercell of 120 atoms at four k-points", "program": "VASP 6.6.1 for the supercells and the alignment of the band edges, and our DFT code for the host's permittivities, gap in HSE06 and competing phases, with our own scripts for the search, the relaxations and the size correction", "known_error": "As it's run here, against 16 measured levels of s and p elements on a site (12 in Si or Ge), this method was 0.09 eV off on average, or 7% of the gap (34% at worst), where guessing mid-gap is 31% off. That passed our mark. It gave no value for 2 more. The tests of the method as it's run here weren't blind: the calculation, and our rules for which values count, were refined after results on those cases had been seen, though nothing was fitted to them. Formation energies were checked only for 8 interstitial 3d metals in Si, and were 0.43 eV (16%) from measured ones on average, and mostly too low.", "formation_energies": "They are VASP's, all shifted by under 0.01 eV, which is our DFT code's difference from it on single points at a charge of −2, each with its own elements. That is because VASP's PAW files here are lighter."}, "values": {"host_band_gap_in_HSE06_eV": 1.83, "stable_charges": [0, -2], "further_charges_may_be_stable": true, "transition_levels": [{"charges": "0/-2", "above_valence_band_eV": 0.5, "below_conduction_band_eV": 1.32}], "formation_energy_with_fermi_level_at_valence_band_top_eV": {"0": 1.12, "-2": 2.13}, "formation_energy_with_fermi_level_in_mid_gap_eV": 0.3, "growth_for_these_energies": {"favours_the_defect": "most", "chemical_potentials_from_elements_at_0_K_eV": {"K": -2.85, "Sb": -0.8}, "in_equilibrium_with": ["elemental S", "solid KSb₅S₈ from the Materials Project"]}}, "bader_charges": {"method": "Bader's partition of r²SCAN+rVV10's density in our DFT code, on VASP's structures and spins, in units of e. They are usually much smaller than formal charges.", "by_the_cell's_charge": {"0": {"guest": 0.79, "atom_that_it_replaces": 1.28, "nearest_neighbours": [{"element": "S", "count": 7, "mean_charge": -0.78, "in_the_perfect_crystal": -0.86}]}, "−2": {"guest": 0.8, "atom_that_it_replaces": 1.28, "nearest_neighbours": [{"element": "S", "count": 7, "mean_charge": -0.92, "in_the_perfect_crystal": -0.86}]}}}, "second_code": {"method": "Our DFT code repeated the stable states in r²SCAN+rVV10 as single points on VASP's structures and spins, with its own PAW files and its own energies of the elements. It then searched each for a lower electronic state, with the spin free and the atoms held. The structures, the band edges, any change in a larger supercell and any hydrogen-like estimate are taken from the first calculation, so those aren't checked.", "levels_above_valence_band": {"(0/−2)": {"VASP_eV": 0.5, "dft_eV": 0.49, "difference_as_percent_of_the_gap": -0.4}}, "formation_energy_from_the_elements_in_mid_gap": {"VASP_eV": -1.76, "dft_eV": -1.75, "difference_as_percent": 0.2}, "search_by_charge": {"0": "It found no state more than 0.05 eV lower.", "−2": "It found no state more than 0.05 eV lower."}}}, "HSE06": {"method": {"name": "HSE06 supercell at one k-point, with the atoms relaxed from where r²SCAN+rVV10 left them after a search in PBEsol, and corrected for its size, with r²SCAN+rVV10's changes of energy in a larger supercell of 120 atoms at four k-points", "program": "Our DFT code, after the semilocal runs in VASP 6.6.1, with our own scripts for the search, the relaxations and the size correction", "known_error": "As it's run here, against 18 measured levels of s and p elements on a site (13 in Si or Ge), this method was 0.08 eV off on average, or 9% of the gap (36% at worst), and mostly too high, where guessing mid-gap is 32% off. That passed our mark. The tests of the method as it's run here weren't blind: the calculation, and our rules for which values count, were refined after results on those cases had been seen, though nothing was fitted to them."}, "values": {"host_band_gap_eV": 1.84, "stable_charges": [0, -2], "further_charges_may_be_stable": true, "transition_levels": [{"charges": "0/-2", "above_valence_band_eV": 0.57, "below_conduction_band_eV": 1.27}]}}, "DD-RSH-CAM": {"method": {"name": "DD-RSH-CAM supercell at one k-point, with the atoms relaxed from where r²SCAN+rVV10 left them after a search in PBEsol, and corrected for its size, with r²SCAN+rVV10's changes of energy in a larger supercell of 120 atoms at four k-points", "program": "Our DFT code, after the semilocal runs in VASP 6.6.1, with our own scripts for the search, the relaxations and the size correction", "known_error": "As it's run here, against 16 measured levels of s and p elements on a site (13 in Si or Ge), this method was 0.10 eV off on average, or 10% of the gap (42% at worst), and mostly too high, where guessing mid-gap is 31% off. That passed our mark. It gave no value for 2 more. The tests of the method as it's run here weren't blind: the calculation, and our rules for which values count, were refined after results on those cases had been seen, though nothing was fitted to them."}, "values": {"host_band_gap_eV": 1.81, "stable_charges": [0, -2], "further_charges_may_be_stable": true, "transition_levels": [{"charges": "0/-2", "above_valence_band_eV": 0.56, "below_conduction_band_eV": 1.25}]}}}, "agreement": "The functionals r²SCAN+rVV10, HSE06 and DD-RSH-CAM agree that this defect can turn negative (an acceptor level), and that it is stable at a charge of 0 and −2. A level counts here however deep it is, and needn't dope the crystal. Further charges may be stable in each. The one level that can be compared is (0/−2): r²SCAN+rVV10, HSE06 and DD-RSH-CAM put it 27%, 31% and 31% of the way up their gaps, and differ by 4% of the gap. These results aren't independent: the hybrids start from r²SCAN+rVV10's structures and spins, or from each other's, and try no other charge, and r²SCAN+rVV10 takes HSE06's band edges.", "formation_energy_from_the_elements_in_mid_gap": {"about": "The guest comes from its element at 0 K, and any atom that it replaces returns to its own, so no compound limits their chemical potentials. The Fermi level is in the middle of HSE06's gap, and each method has its own lowest charge there. The elements have r²SCAN's structures and magnetic orders in each method, but for weak moments and moves worth under 0.05 eV, and any change that r²SCAN found in a larger supercell is added in each. Unless it's noted otherwise, the r²SCAN and rev-vdW-DF2 values are VASP's, shifted by our DFT code's difference from it on single points in r²SCAN. The HSE06 value comes from the same code and supercells as its levels, with no dispersion forces. The rev-vdW-DF2 value comes from single points in VASP on r²SCAN's structures and spins, at each charge within 0.5 eV of the lowest in r²SCAN. HSE06's and rev-vdW-DF2's formation energies haven't been checked against measurements.", "r²SCAN+rVV10": {"program": "VASP, shifted towards our DFT code", "charge": -2, "energy_eV": -1.75}, "HSE06": {"program": "our DFT code", "charge": -2, "energy_eV": -1.52, "by_charge_with_fermi_level_at_valence_band_top_eV": {"0": -0.81, "−2": 0.32}}, "rev-vdW-DF2": {"program": "VASP, shifted towards our DFT code", "charge": -2, "energy_eV": -1.51}, "agreement": {"on_the_sign": "they agree", "spread_eV": 0.24, "spread_as_percent_of_the_mean_size": 15}}, "explaining_quantities": {"about": "These are for the first supercell, and the charges that came out stable, except those whose energy is only an estimate. Each functional relaxes from the last one's structure, and stops once it's predicted to gain under 8 meV more (16 in r²SCAN, after its first step), so distances may be a few hundredths of an Å off its own minimum, or still the last one's. One k-point can split bonds that should be equal, by as much as 6% for a soft centre in a narrow gap, and so a splitting of that size doesn't show a real distortion. A guest's move off its site may be false too. Orbitals are Kohn–Sham ones at the supercell's one k-point, which misses the band edges, and count from that functional's own valence-band top with no correction for the cell's charge, so they aren't transition levels. The nearest atoms needn't all be bonded.", "host_band_edges_on_r²SCAN+rVV10's_structure_with_the_mean_potentials_aligned": {"r²SCAN+rVV10": {"valence_band_top_eV": 0.0, "conduction_band_bottom_eV": 1.45}, "HSE06": {"valence_band_top_eV": -0.23, "conduction_band_bottom_eV": 1.6}}, "host_static_permittivity_in_r²SCAN_principal_values": [11.1, 76.5, 126.2], "r²SCAN+rVV10": {"moments_and_shares": "within VASP's atomic spheres", "nearest_atoms_of_the_replaced_atom_Å": {"S": [2.53, 2.54, 2.55, 3.11, 3.13, 3.16]}, "by_charge": {"0": {"nearest_atoms_Å": {"S": [2.96, 2.98, 3.0, 3.09, 3.1, 3.12, 3.13]}, "guest_off_its_site_Å": 0.73, "largest_move_of_a_host_atom_Å": 0.95, "the_cell's_moment_μB": 0, "highest_filled_orbital": {"eV": -0.09, "percent_on_the_guest": 0}, "lowest_empty_orbital": {"eV": 1.65, "percent_on_the_guest": 0}}, "-2": {"nearest_atoms_Å": {"S": [3.01, 3.06, 3.08, 3.09, 3.13, 3.13, 3.25]}, "guest_off_its_site_Å": 0.55, "largest_move_of_a_host_atom_Å": 0.33, "the_cell's_moment_μB": 0, "highest_filled_orbital": {"eV": -0.04, "percent_on_the_guest": 0}, "lowest_empty_orbital": {"eV": 1.81, "percent_on_the_guest": 0}}}}, "HSE06": {"moments_and_shares": "Hirshfeld's and Voronoi's, in our DFT code", "nearest_atoms_of_the_replaced_atom_Å": {"S": [2.51, 2.53, 2.53, 3.12]}, "by_charge": {"0": {"nearest_atoms_Å": {"S": [2.98, 2.99, 3.02, 3.09, 3.11, 3.13, 3.15]}, "guest_off_its_site_Å": 0.77, "largest_move_of_a_host_atom_Å": 1.0, "the_cell's_moment_μB": 0, "highest_filled_orbital": {"eV": -0.15, "percent_on_the_guest": 0}, "lowest_empty_orbital": {"eV": 2.15, "percent_on_the_guest": 0}}, "-2": {"nearest_atoms_Å": {"S": [3.02, 3.07, 3.1, 3.11, 3.14, 3.14, 3.27]}, "guest_off_its_site_Å": 0.57, "largest_move_of_a_host_atom_Å": 0.36, "the_cell's_moment_μB": 0, "highest_filled_orbital": {"eV": -0.08, "percent_on_the_guest": 0}, "lowest_empty_orbital": {"eV": 2.23, "percent_on_the_guest": 0}}}}, "DD-RSH-CAM": {"moments_and_shares": "Hirshfeld's and Voronoi's, in our DFT code", "nearest_atoms_of_the_replaced_atom_Å": {"S": [2.51, 2.53, 2.53, 3.12]}, "by_charge": {"0": {"nearest_atoms_Å": {"S": [2.98, 2.98, 3.01, 3.09, 3.11, 3.13, 3.15]}, "guest_off_its_site_Å": 0.76, "largest_move_of_a_host_atom_Å": 1.0, "the_cell's_moment_μB": 0, "highest_filled_orbital": {"eV": -0.15, "percent_on_the_guest": 0}, "lowest_empty_orbital": {"eV": 2.12, "percent_on_the_guest": 0}}, "-2": {"nearest_atoms_Å": {"S": [3.02, 3.07, 3.1, 3.11, 3.13, 3.14, 3.27]}, "guest_off_its_site_Å": 0.57, "largest_move_of_a_host_atom_Å": 0.35, "the_cell's_moment_μB": 0, "highest_filled_orbital": {"eV": -0.09, "percent_on_the_guest": 0}, "lowest_empty_orbital": {"eV": 2.21, "percent_on_the_guest": 0}}}}}, "structure": {"host": {"relaxed_in": "r²SCAN+rVV10", "relaxed_by": "our DFT code", "cell": {"a": 11.467, "b": 3.841, "c": 11.223}, "sites": [["Sb", "4c", 0.029, 0.25, 0.1735], ["Sb", "4c", 0.3524, 0.25, 0.9652], ["S", "4c", 0.0497, 0.25, 0.6223], ["S", "4c", 0.2047, 0.25, 0.3092], ["S", "4c", 0.3759, 0.25, 0.561]], "starting_structure": "a calculated one from the Materials Project"}, "defect_in_r²SCAN+rVV10": {"supercell_vectors_Å": [[0.0, 0.0, -11.223], [0.0, -11.467, 0.0], [-11.522, 0.0, 0.0]], "the_16_nearest_atoms_from_the_guest_by_charge_Å": {"0": [["S", 1.79, -0.31, -2.34], ["S", -0.12, -1.09, 2.77], ["S", -1.94, 2.15, 0.78], ["S", -0.16, -3.08, -0.1], ["S", -0.9, 2.83, -0.89], ["S", -2.12, -0.19, -2.28], ["S", 2.03, 1.85, 1.5], ["Sb", 3.73, 0.75, 0.19], ["Sb", -3.98, 0.76, -0.11], ["Sb", 1.81, 0.14, 3.79], ["Sb", 1.9, 1.91, -3.34], ["Sb", -0.09, -1.35, -4.09], ["Sb", -2.15, 2.12, -3.13], ["Sb", 1.78, -3.7, 1.68], ["Sb", -2.09, -3.63, 1.66], ["Sb", -1.99, 0.06, 4.09]], "-2": [["S", -0.01, -1.3, 2.71], ["S", -0.01, 2.61, -1.6], ["S", 1.94, -0.35, -2.37], ["S", -1.95, -0.35, -2.37], ["S", -2.14, 1.72, 1.5], ["S", 2.15, 1.72, 1.5], ["S", -0.01, -3.24, -0.17], ["Sb", -3.82, 0.64, 0.14], ["Sb", 3.82, 0.64, 0.14], ["Sb", 1.84, 1.97, -3.21], ["Sb", -1.84, 1.98, -3.22], ["Sb", 1.93, -0.1, 3.85], ["Sb", -1.96, -0.11, 3.84], ["Sb", -0.02, -1.44, -4.08], ["Sb", 1.93, -3.86, 1.6], ["Sb", -1.95, -3.86, 1.59]]}}}, "notes": {"on all the methods": ["Charges from 0 to −2 were calculated, in a supercell of 60 atoms whose images lie 11.2 Å apart. There, at one mean-value k-point, away from Γ, VASP relaxed 41 defect structures with PBEsol, and then, with r²SCAN+rVV10, the best at each charge that the defect held. A relaxation stops, often at its first step in the second functional, once it is predicted to gain under 4 meV more in the first or 8 meV in the second (16 after its first step), and that gain is counted. One that runs out of steps may have up to 50 meV left. The size correction (after Kumagai and Oba) uses a static permittivity of 11 to 126 by axis. Of the structures in PBEsol, 16 began from random distortions on the reported site, at charges of 0 and −2, and six of these came to no usable end. Where PBEsol left other forms near the best there, the lowest few were relaxed in r²SCAN+rVV10 too. That stage found no clearly lower state that is counted. Each of two sites of Sb had its own search through the charges. The numbers here are for the site Sb1, on which the defect costs least in r²SCAN+rVV10, to within 0.05 eV, at a charge of 0.", "No run was made at a positive charge, since the search stops where PBEsol shows no level of the defect's own for more holes, so such a state isn't ruled out.", "The levels on the other site are only for information, and are from r²SCAN+rVV10's energies in the first supercell, counted from HSE06's valence-band top. On Sb2 it costs 0.21 eV more in mid-gap, and has (0/−2) at 0.45 eV.", "This K has no valence electron left to give once the defect's charge is −2, so at 0 the further holes are on the host's atoms.", "Only the nearest neighbours are listed, so longer bonds may be left out.", "An element's sites are numbered in the order in which the structure lists them.", "Every value leaves out spin–orbit coupling, which in r²SCAN+rVV10 narrows the host's gap by 0.06 eV (4%).", "The host was relaxed with its symmetry kept. On a coarser k-mesh that both codes took, VASP's gap with the supercell's PAW files differs from our DFT code's in HSE06 by −0.042 eV (−2.3%), and in DD-RSH-CAM by −0.082 eV (−4.5%). The conduction-band bottom is set by our DFT code's gap, so depths below it from VASP's cells would change by as much against VASP's own.", "DD-RSH-CAM's share of exact exchange comes from the electronic permittivity in r²SCAN, and wasn't made self-consistent. Fitted to the screening in the random-phase approximation on r²SCAN's bands, its inverse range is 1.24 Å⁻¹.", "The search can still miss a lower structure. In 91 settled defects of a random sample, twelve further random starting structures at each charge that they held lowered the least energy at some Fermi level by over 0.1 eV in 11, in r²SCAN's first supercell. The median of those falls was 0.4 eV (17% of the gap), and the largest 1.9 eV. Counting unstable charges too, 27 of 424 states fell by over 0.1 eV. This record's values include no such further random structures.", "To scale any error here, 0.1 eV is 5.5% of this crystal's gap in HSE06. The tests and other runs of ours that the methods' notes cite mostly used earlier builds of the programs."], "on r²SCAN+rVV10": ["Aligned by the mean electrostatic potential, HSE06's valence-band top lies 0.23 eV below r²SCAN+rVV10's, and its conduction-band bottom 0.15 eV above r²SCAN+rVV10's, whose gap is 1.45 eV with the supercell's settings. Unless it is said below, a deep level stays put while those edges move, so its depth changes by that edge's shift.", "With r²SCAN+rVV10, VASP also relaxed the states that are stable or nearly so in a larger supercell, of 120 atoms whose images lie 16.0 Å apart, and corrected them likewise. That changed their energies by −0.08 eV at 0, +0.09 eV at −1 with the hole trapped and +0.01 eV at −2. In that cell they and the perfect crystal were last relaxed with four k-points in place of one, which by itself changed their energies by up to 0.01 eV, except that a state with a trapped or a widely spread carrier kept one, and takes that change from a state without it. The results include those changes, while the structures are the first cell's. Any other charge takes the change of the nearest one that was repeated without a trapped carrier. Counting from the valence-band top, the first cell alone gave (0/−2) at 0.46 eV.", "The level (0/−2) takes more than one electron at once (negative U), and there the charge −1 lies 0.42 eV higher with its hole self-trapped (and its self-interaction taken out).", "At a charge of −2, it has 7 S at 3.01 to 3.25 Å, where Sb had 6 S at 2.53 to 3.16 Å, and lies 0.5 Å off the site. At a charge of 0, it has 7 S at 2.96 to 3.13 Å, where Sb had 6 S at 2.53 to 3.16 Å, and lies 0.7 Å off the site, and one S atom has moved 1.0 Å off its site, and two S have formed a bond of 2.08 Å.", "These further numbers aren't settled. The distortion that traps the hole costs 0.66 eV, so that its light would peak at 1.09 eV.", "With the Fermi level at the valence-band top, the formation energy is 2.04 eV at a charge of −1. By these runs that charge is never stable.", "With the Fermi level less than 0.76 eV below the conduction-band bottom its energy is below zero, so it would form until it had pushed the Fermi level back.", "The chemical potentials rest on energies at 0 K in r²SCAN+rVV10, by our DFT code, of the elements, the host and any competing phases, each relaxed within its symmetry and searched for lower magnetic states in small cells. Those phases were picked from lists of known and predicted crystals by earlier calculations and learned potentials' estimates, so one may have been missed. Unmeasured cells that seem to be only the host with a little of the guest weren't counted."], "on HSE06": ["Our DFT code then relaxed the perfect cell and three of the defect's structures in HSE06, on the same lattice but without dispersion forces. The perfect cell's atoms moved by up to 0.03 Å, which gained 0.14 eV, and the defect's structures were given the same moves beforehand. The valence-band top and the gap of 1.84 eV are HSE06's by our DFT code for the crystal's own cell, whose atoms were relaxed likewise, but on a k-mesh and with its symmetry kept. That widened the gap by 0.01 eV.", "At each structure's end our DFT code searched for a lower electronic state, with the net spin free. The atoms were held in that search, so it can miss a state that is lower only once they have moved. For the states that count it found none more than 0.03 eV lower.", "With r²SCAN+rVV10, VASP also relaxed the states that are stable or nearly so in a larger supercell, of 120 atoms whose images lie 16.0 Å apart, and corrected them likewise. That changed their energies by −0.08 eV at 0, +0.09 eV at −1 and +0.01 eV at −2. In that cell they and the perfect crystal were last relaxed with four k-points in place of one, which by itself changed their energies by up to 0.01 eV, except that a state with a trapped or a widely spread carrier kept one, and takes that change from a state without it. HSE06 wasn't run in that cell, and its energies at those charges are given the same changes. Any other charge takes the change of the nearest one that was repeated without a trapped carrier. Where its own hole is spread and not trapped, that state takes the change of the one without it.", "As the Fermi level rises through the gap, the defect's charge goes from 0 to −2. (0/−2) lies 0.57 eV above the valence-band top and 1.27 eV below the conduction-band bottom. It takes more than one electron at once (negative U), and there the charge −1 lies 0.54 eV higher. No positive state was found to be stable in the gap.", "Counting from the valence-band top, the study from r²SCAN+rVV10's energies, in HSE06's gap of 1.83 eV on r²SCAN's structure, has (0/−2) at 0.50 eV.", "At a charge of −2, it has 7 S at 3.02 to 3.27 Å, where Sb had 6 S at 2.50 to 3.20 Å, and lies 0.6 Å off the site. At a charge of 0, it has 7 S at 2.98 to 3.15 Å, where Sb had 5 S at 2.50 to 3.13 Å, and lies 0.8 Å off the site, and one S atom has moved 1.0 Å off its site, and two S have formed a bond of 2.09 Å.", "The defect's own relaxation in HSE06 gained 0.04 eV at 0, 0.04 eV at −1 and 0.02 eV at −2."], "on DD-RSH-CAM": ["Our DFT code then relaxed the perfect cell and three of the defect's structures in DD-RSH-CAM, on the same lattice but without dispersion forces. The perfect cell's atoms moved by up to 0.03 Å, which gained 0.10 eV, and the defect's structures were given the same moves beforehand. The valence-band top and the gap of 1.81 eV are DD-RSH-CAM's by our DFT code for the crystal's own cell, whose atoms were relaxed likewise, but on a k-mesh and with its symmetry kept. That widened the gap by 0.01 eV. DD-RSH-CAM's share of exact exchange falls from 100% at short range to 9% at long range, which is the inverse of the crystal's electronic permittivity, and is half way between at 0.4 Å.", "At each structure's end our DFT code searched for a lower electronic state, with the net spin free. The atoms were held in that search, so it can miss a state that is lower only once they have moved. For the states that count it found none more than 0.03 eV lower.", "With r²SCAN+rVV10, VASP also relaxed the states that are stable or nearly so in a larger supercell, of 120 atoms whose images lie 16.0 Å apart, and corrected them likewise. That changed their energies by −0.08 eV at 0, +0.09 eV at −1 and +0.01 eV at −2. In that cell they and the perfect crystal were last relaxed with four k-points in place of one, which by itself changed their energies by up to 0.01 eV, except that a state with a trapped or a widely spread carrier kept one, and takes that change from a state without it. DD-RSH-CAM wasn't run in that cell, and its energies at those charges are given the same changes. Any other charge takes the change of the nearest one that was repeated without a trapped carrier. Where its own hole is spread and not trapped, that state takes the change of the one without it.", "As the Fermi level rises through the gap, the defect's charge goes from 0 to −2. (0/−2) lies 0.56 eV above the valence-band top and 1.25 eV below the conduction-band bottom. It takes more than one electron at once (negative U), and there the charge −1 lies 0.44 eV higher. No positive state was found to be stable in the gap.", "Counting from the valence-band top, the study from r²SCAN+rVV10's energies, in HSE06's gap of 1.8 eV, has (0/−2) at 0.50 eV. That puts (0/−2) 1.32 eV below HSE06's conduction-band bottom.", "At a charge of −2, it has 7 S at 3.02 to 3.27 Å, where Sb had 6 S at 2.50 to 3.20 Å, and lies 0.6 Å off the site. At a charge of 0, it has 7 S at 2.98 to 3.15 Å, where Sb had 5 S at 2.50 to 3.13 Å, and lies 0.8 Å off the site, and one S atom has moved 1.0 Å off its site, and two S have formed a bond of 2.08 Å.", "The defect's own relaxation in DD-RSH-CAM gained 0.03 eV at 0, 0.03 eV at −1 and 0.01 eV at −2.", "The following capture's numbers are only for information, and aren't settled, since one of its two states isn't counted as stable. At a charge of −1 the defect can capture a hole from the valence-band top, which frees 1.00 eV. Its luminescence isn't settled, since in one parabola the forces would account for under half of the relaxation within the cell (as where a bond forms or breaks, or more rarely where one k-point sets the two states' unlike orientations apart in energy), so these numbers are only for information. The atoms then move, by 12.9 amu^½ Å in mass-weighted distance, and give 1.03 eV to phonons, which is more than that, so it gives off no light. Of that relaxation, 0.08 eV is the correction for the cell's size, mostly for the ions' polarisation beyond it. The motion and its forces are only those within the cell. Any error in DD-RSH-CAM's gap passes into these energies. So this capture's relaxation may include a step from one well to another, which one pair of parabolas doesn't describe, and no phonon energy, Huang–Rhys factor, barrier or width is given. This capture is at the level (0/−1), 1.00 eV above the valence-band top and 0.81 eV below the conduction-band bottom. That isn't among the levels above, since the state at a charge of −1 misses being stable by 0.44 eV where it comes nearest. In that state, with one unpaired electron and 76% of the atoms' spin on one Sb and four S, it has 7 S at 2.99 to 3.24 Å, where Sb had 5 S at 2.50 to 3.13 Å, and lies 0.6 Å off the site."]}, "run_times": ["HSE06 single point, with a search for lower states, in our DFT code (60 atoms): 132 s on 8 vCPUs (AMD EPYC).", "HSE06 relaxation, with a search for lower states, in our DFT code (60 atoms): 11 s on one H100.", "HSE06 band edges of the host in our DFT code, 2 runs (20 atoms): 21 to 49 s each on 16 vCPUs (AMD EPYC, Intel Xeon).", "HSE06 relaxation of the host's own cell in our DFT code (20 atoms): 162 s on 8 vCPUs (Intel Xeon).", "HSE06 relaxation, with a search for lower states, in our DFT code, 3 runs (60 atoms): 290 to 1,954 s each on 8 vCPUs (Intel Xeon).", "DD-RSH-CAM single point, with a search for lower states, in our DFT code, 2 runs (60 atoms): 189 to 661 s each on 8 vCPUs (AMD EPYC, Intel Xeon).", "DD-RSH-CAM relaxation, with a search for lower states, in our DFT code, 5 runs (60 atoms): 157 to 1,562 s each on 8 vCPUs (AMD EPYC, Intel Xeon).", "DD-RSH-CAM band edges of the host in our DFT code, 2 runs (20 atoms): 25 to 55 s each on 16 vCPUs (AMD EPYC, Intel Xeon).", "DD-RSH-CAM relaxation of the host's own cell in our DFT code (20 atoms): 129 s on 8 vCPUs (AMD EPYC).", "HSE06 single point of a reference in our DFT code, 2 runs (1 to 2 atoms): 9 to 18 s each on 8 vCPUs (AMD EPYC).", "r²SCAN+rVV10 single point, with a search for lower states, in our DFT code, 3 runs (60 atoms): 104 to 125 s each on 8 vCPUs (Intel Xeon).", "r²SCAN+rVV10 single point of a reference in our DFT code, 2 runs (1 to 2 atoms): 5 to 6 s each on 8 vCPUs (Intel Xeon)."]}